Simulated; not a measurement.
{"formula": "Cs2VI5", "space_group": "Fmm2", "property": "effective masses", "method": {"name": "r²SCAN+U+rVV10 without spin–orbit coupling or phonons, as the bare bands' conductivity masses, averaged over each edge's carriers at 300 K", "program": "The DFT code and BoltzTraP2 26.3.1"}, "notes": ["A carrier's mass is the harmonic mean over directions.", "The distance to the next band is the least at one k-point, among the states within 0.1 eV of the edge.", "Spin–orbit coupling on its heavy atoms can change the masses markedly.", "The moments are held in their order, which a real crystal may have lost at 300 K. Another order, even of nearly the same energy, can halve or double a heavy mass.", "Values are capped at 50 mₑ. A heavier mass is only rough, and the interpolation's noise can make it far too light.", "These masses can depend strongly on the U, and with the same U two codes differed by a quarter in one of our tests. Real carriers in such a crystal may hop as small polarons, which are left out.", "The remaining notes are on the crystal's structure and ground state.", "In our tests on five chlorides and bromides, the gap in r²SCAN with a U was up to 1.5 eV too narrow.", "r²SCAN+U+rVV10 can choose the wrong magnetic order, or give one to a crystal that really has none."], "caution": "Some of these results are doubtful; see the notes after them.", "values": {"electron_mass_mₑ": 47, "electron_masses_by_direction_mₑ": {"along a": 18, "along c": "over 50", "along b": "over 50"}, "electron_density_of_states_mass_mₑ": 15, "effective_density_of_conduction_states_at_300_K_per_cm3": 1.4e+21, "distance_to_the_next_conduction_band_of_its_spin_eV": 0.28, "hole_mass_mₑ": 1.6, "hole_masses_by_direction_mₑ": {"along b": 0.73, "along c": 1.9, "along a": "over 50"}, "hole_density_of_states_mass_mₑ": 2.4, "effective_density_of_valence_states_at_300_K_per_cm3": 9.3e+19, "distance_to_the_next_valence_band_of_its_spin_eV": 0.08}, "structure": {"cell": {"a": 11.754, "b": 12.067, "c": 10.609}, "sites": [["Cs", "8b", 0.25, 0.25, 0], ["V", "4a", 0, 0, 0.2073], ["I", "4a", 0, 0, 0.9639], ["I", "8c", 0, 0.2303, 0.2402], ["I", "8d", 0.2234, 0, 0.2663]], "relaxed_in": "r²SCAN+U+rVV10 (U = 1 eV on V)", "starting_structure": "a calculated one from the Alexandria database"}, "ground_state": {"method": "r²SCAN+U+rVV10", "program": "dft", "energy_above_hull_meV_per_atom": 62, "magnetic_order": "antiferromagnetic"}, "notes_on_the_results": {"notes": ["Electrons: 18.5 mₑ along a, 110 along c and 800 along b, with a harmonic mean of 46.6. Their density-of-states mass, with all bands and valleys, is 14.8 mₑ. At the edge's own wavevector, the next band of its spin lies 0.37 eV higher. Among the states within 0.1 eV of the edge, that vertical distance falls to about 0.28 eV.", "Holes: 0.73 mₑ along b, 1.90 along c and over 190 along a, with a harmonic mean of 1.57. Their density-of-states mass, with all bands and valleys, is 2.40 mₑ. At the edge's own wavevector, the next band of its spin lies 0.21 eV lower. Among the states within 0.1 eV of the edge, that vertical distance falls to about 0.08 eV.", "The gap of these bands, 1.07 eV, is well under HSE06's, 1.95, but HSE06 can overstate the gaps of such compounds, so either may be the nearer.", "The magnetic cell is twice as large as the crystal's primitive cell. That folds the bands, so the next band can be the same one, brought from another wavevector."], "on_the_method": {"known_error": "We have no test on magnets or on bands as narrow as its electrons', whose masses depend strongly on the functional and the U, and whose real carriers often hop as small polarons."}}, "run_times": {"this_property": ["r²SCAN+U+rVV10 single point with band energies, 6 runs (16 atoms, 64 k-points, spin-polarised): from 13 s (bands at 2 k-points) to 3.1 min (bands at 119 k-points) on 16 vCPUs, summing to 11 min.", "BoltzTraP2, band interpolation and Boltzmann transport (16 atoms, 14 bands, 201 irreducible k-points): 4 s on 4 vCPUs (AMD EPYC).", "Together these used 3.0 vCPU-hours."]}}